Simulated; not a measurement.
{"material": "amorphous Si₀.₉Mg₀.₁O₁.₉ on GaSb", "family": "amorphous insulators on silicon, germanium and other cubic channels", "design": {"channel": "GaSb", "host": "Si", "guest": "Mg", "share": 0.1, "nitrogen": 0}, "what": "one cell of amorphous Si₀.₉Mg₀.₁O₁.₉", "formula": "Mg4O76Si36", "method": "Quenched from the melt with the learned potential PET-MAD, which also gave the vibrations, and relaxed with its cell in r²SCAN (our DFT code). The gap with vibrations is from one snapshot, so its difference from the gap at rest is noisy. A gap is at Γ. It passes over one filled level for every 20 anions, and up to as many empty ones that are spread over fewer than ten atoms. The optical permittivity is from r²SCAN in VASP.", "check_against_measurements": {"summary": "This method failed its check, against internal photoemission from one group on 12 channels and photoemission from seven groups on silicon. Between channels, a change in the insulator's conduction edge over the channel's valence edge was 0.68 eV off (root mean square), where 0.5 was allowed and predicting no change gives 0.70. A change of insulator was 0.69 eV off for electrons, against 0.64, and 0.87 for holes, against 0.92. Without silica, both were about twice as far off as predicting no change. Against internal photoemission, the conduction edges of insulators other than silica lay 0.5 eV too low on silicon, on average, and 0.5 eV too high on germanium. Barriers for holes were 0.7 eV too high on average, and Al₂O₃'s and HfO₂'s on silicon 0.9 to 2.3 eV too high. Nine of the alloy channels weren't compared, SiGe among them. The channel's gap, which the barrier for electrons subtracts, is unchecked, as are the density, the permittivity and the bonds.", "properties": {}}, "caveats": ["By our own rule, a cell is partly crystallised if its cations' strongest Bragg peak is over half a perfect crystal's. Glassy ones have 0.15 to 0.4 of it, and some lie between.", "The hybrid's gaps of these glasses can miss those of real films by about 2 eV either way. Silica's is 9.9 eV against a measured 8.9 (Afanas'ev and Stesmans, 2000)."], "quench_ps": 13.8, "partly_crystallised": false, "density_g_cm3": 2.171, "optical_permittivity_zz": 2.115, "gap_ev": {"r2scan": 5.187, "hse06": 6.28, "dielectric_dependent_pbe0": 9.328, "dielectric_dependent_pbe0_with_vibrations": 9.177}, "cations": {"Mg": {"anions_around": 4.0, "median_bond_angstrom": 1.943}, "Si": {"anions_around": 4.0, "median_bond_angstrom": 1.617}}, "largest_force_left_ev_angstrom": 0.025, "structure_from_learned_potential": {"lattice_angstrom": [[12.111, 0.0, 0.0], [0.0, 12.111, 0.0], [0.0, 0.0, 12.111]], "sites_fractional": [["O", 0.4315, 0.2919, 0.1896], ["O", 0.7354, 0.5876, 0.8403], ["O", 0.5453, 0.0495, 0.9116], ["O", 0.36, 0.6603, 0.308], ["Si", 0.1664, 0.2722, 0.6065], ["O", 0.4028, 0.1464, 0.0284], ["O", 0.3795, 0.0836, 0.56], ["Si", 0.0465, 0.9172, 0.7315], ["Si", 0.7102, 0.3173, 0.0236], ["Si", 0.7977, 0.6955, 0.4585], ["O", 0.8715, 0.3028, 0.731], ["Si", 0.8877, 0.9235, 0.5279], ["Si", 0.2303, 0.9645, 0.2867], ["O", 0.1561, 0.992, 0.7503], ["Si", 0.825, 0.9356, 0.7978], ["O", 0.2295, 0.7305, 0.149], ["Si", 0.8232, 0.4574, 0.4382], ["Si", 0.6288, 0.5445, 0.9133], ["Si", 0.8879, 0.3143, 0.8606], ["Si", 0.3399, 0.7558, 0.2174], ["O", 0.906, 0.6479, 0.9545], ["O", 0.9569, 0.9304, 0.8303], ["O", 0.5754, 0.8348, 0.9433], ["O", 0.7661, 0.9739, 0.5488], ["Si", 0.4825, 0.5815, 0.7135], ["Si", 0.063, 0.6581, 0.7019], ["O", 0.5408, 0.5723, 0.2296], ["O", 0.9192, 0.8173, 0.2799], ["O", 0.5959, 0.6278, 0.0176], ["O", 0.2243, 0.3085, 0.272], ["O", 0.1405, 0.6798, 0.9609], ["Mg", 0.4915, 0.0587, 0.6674], ["O", 0.5124, 0.5898, 0.4418], ["O", 0.0355, 0.2561, 0.601], ["O", 0.0818, 0.7867, 0.7193], ["O", 0.9832, 0.0061, 0.206], ["Si", 0.4121, 0.0497, 0.9368], ["Si", 0.3578, 0.3179, 0.2977], ["O", 0.1628, 0.5894, 0.7756], ["O", 0.3633, 0.0761, 0.807], ["O", 0.5782, 0.9289, 0.7387], ["O", 0.8021, 0.0549, 0.7403], ["O", 0.3511, 0.5522, 0.677], ["O", 0.7424, 0.9434, 0.9086], ["O", 0.2192, 0.2273, 0.4954], ["Si", 0.9029, 0.6367, 0.0876], ["O", 0.845, 0.4045, 0.3188], ["O", 0.7178, 0.8937, 0.19], ["O", 0.3874, 0.4445, 0.3344], ["O", 0.2664, 0.4966, 0.913], ["O", 0.1918, 0.1474, 0.9029], ["O", 0.1935, 0.0139, 0.1664], ["Si", 0.3223, 0.4502, 0.0232], ["Si", 0.1184, 0.7387, 0.0782], ["O", 0.9366, 0.9806, 0.4178], ["O", 0.6913, 0.4657, 0.4611], ["Si", 0.792, 0.8, 0.2399], ["O", 0.0182, 0.3739, 0.1956], ["O", 0.4446, 0.7433, 0.1268], ["O", 0.8999, 0.4471, 0.8821], ["O", 0.1211, 0.8961, 0.3308], ["Mg", 0.6452, 0.7916, 0.6747], ["Si", 0.8858, 0.4008, 0.1928], ["O", 0.6669, 0.4362, 0.9796], ["Mg", 0.4208, 0.8015, 0.9604], ["O", 0.6244, 0.1308, 0.6261], ["O", 0.134, 0.2407, 0.0819], ["O", 0.869, 0.5183, 0.1326], ["O", 0.3406, 0.6996, 0.8741], ["O", 0.8831, 0.3871, 0.5319], ["O", 0.5602, 0.5048, 0.6316], ["O", 0.781, 0.2642, 0.9233], ["O", 0.2176, 0.2013, 0.7049], ["O", 0.6924, 0.6675, 0.543], ["Si", 0.991, 0.9253, 0.3116], ["Si", 0.2223, 0.5286, 0.6586], ["Si", 0.3209, 0.1432, 0.4612], ["Si", 0.6074, 0.94, 0.8673], ["O", 0.0314, 0.0673, 0.0119], ["O", 0.3981, 0.5456, 0.0756], ["Si", 0.1459, 0.3402, 0.1679], ["Si", 0.905, 0.2779, 0.6049], ["O", 0.0221, 0.6675, 0.1368], ["Si", 0.5016, 0.6187, 0.1113], ["O", 0.5205, 0.5333, 0.8363], ["Si", 0.87, 0.5729, 0.8501], ["O", 0.1964, 0.4026, 0.6332], ["O", 0.9997, 0.2566, 0.9054], ["O", 0.806, 0.7231, 0.1239], ["Si", 0.4633, 0.2577, 0.0655], ["Si", 0.2307, 0.0987, 0.7859], ["O", 0.7895, 0.8273, 0.7327], ["Si", 0.4489, 0.562, 0.3297], ["O", 0.356, 0.9401, 0.9765], ["O", 0.8323, 0.1765, 0.5625], ["O", 0.4037, 0.3514, 0.9893], ["O", 0.0759, 0.8631, 0.0624], ["O", 0.9441, 0.6113, 0.7421], ["O", 0.5974, 0.2525, 0.0543], ["O", 0.7401, 0.7291, 0.3422], ["Si", 0.2379, 0.6245, 0.8893], ["O", 0.9833, 0.9478, 0.6183], ["O", 0.3958, 0.2303, 0.389], ["O", 0.7993, 0.3221, 0.1258], ["Si", 0.746, 0.0894, 0.6213], ["Si", 0.0862, 0.1818, 0.9736], ["Mg", 0.7048, 0.8412, 0.0405], ["O", 0.3313, 0.8762, 0.2706], ["O", 0.2676, 0.057, 0.3712], ["O", 0.8695, 0.5838, 0.4443], ["Si", 0.6128, 0.5552, 0.5214], ["O", 0.1275, 0.6053, 0.5929], ["O", 0.2187, 0.4348, 0.1065], ["O", 0.8741, 0.7902, 0.5107], ["O", 0.5153, 0.705, 0.6948], ["Si", 0.0741, 0.9888, 0.1091]]}, "structure_after_r2scan": {"lattice_angstrom": [[11.633, 0.022, -0.235], [0.022, 12.264, -0.122], [-0.235, -0.122, 12.468]], "sites_fractional": [["O", 0.442, 0.2665, 0.1983], ["O", 0.7286, 0.5823, 0.8408], ["O", 0.5566, 0.0483, 0.921], ["O", 0.3568, 0.6608, 0.2893], ["Si", 0.1671, 0.269, 0.6136], ["O", 0.3965, 0.1473, 0.0206], ["O", 0.3828, 0.0879, 0.5598], ["Si", 0.0562, 0.9109, 0.7235], ["Si", 0.7058, 0.3193, 0.0176], ["Si", 0.7945, 0.6936, 0.4539], ["O", 0.8587, 0.3094, 0.7272], ["Si", 0.8861, 0.9209, 0.5251], ["Si", 0.2394, 0.9694, 0.2888], ["O", 0.1741, 0.9802, 0.7353], ["Si", 0.8369, 0.9391, 0.796], ["O", 0.2371, 0.7557, 0.1317], ["Si", 0.8191, 0.4568, 0.4342], ["Si", 0.6205, 0.5413, 0.9102], ["Si", 0.8829, 0.3138, 0.8544], ["Si", 0.348, 0.7645, 0.211], ["O", 0.9009, 0.6383, 0.9631], ["O", 0.9758, 0.9347, 0.8247], ["O", 0.5907, 0.8365, 0.9438], ["O", 0.7627, 0.9737, 0.5512], ["Si", 0.484, 0.5811, 0.709], ["Si", 0.0561, 0.6533, 0.7065], ["O", 0.5488, 0.5741, 0.2255], ["O", 0.9276, 0.8116, 0.2835], ["O", 0.5874, 0.6254, 0.0103], ["O", 0.2287, 0.2943, 0.2637], ["O", 0.134, 0.698, 0.9503], ["Mg", 0.4881, 0.0587, 0.6763], ["O", 0.4991, 0.5902, 0.4339], ["O", 0.0308, 0.2587, 0.6079], ["O", 0.082, 0.7799, 0.7139], ["O", 0.9771, 0.0036, 0.2131], ["Si", 0.4175, 0.0485, 0.9364], ["Si", 0.3658, 0.3113, 0.2959], ["O", 0.1647, 0.5891, 0.7776], ["O", 0.3704, 0.0773, 0.8089], ["O", 0.5789, 0.9301, 0.7462], ["O", 0.8133, 0.0555, 0.7387], ["O", 0.3481, 0.5568, 0.6695], ["O", 0.7595, 0.9477, 0.9064], ["O", 0.2167, 0.2272, 0.5028], ["Si", 0.9066, 0.6327, 0.0926], ["O", 0.8433, 0.4049, 0.3177], ["O", 0.7242, 0.8926, 0.1916], ["O", 0.3918, 0.4422, 0.3114], ["O", 0.2431, 0.5003, 0.9325], ["O", 0.1787, 0.1217, 0.8976], ["O", 0.194, 0.0128, 0.1708], ["Si", 0.3075, 0.4582, 0.0398], ["Si", 0.1157, 0.7529, 0.0676], ["O", 0.9318, 0.9753, 0.4178], ["O", 0.6818, 0.468, 0.4504], ["Si", 0.7943, 0.7951, 0.2413], ["O", 0.0147, 0.3534, 0.1974], ["O", 0.458, 0.7494, 0.1285], ["O", 0.9025, 0.4433, 0.8827], ["O", 0.1298, 0.904, 0.336], ["Mg", 0.646, 0.794, 0.6787], ["Si", 0.8839, 0.3988, 0.1957], ["O", 0.6607, 0.4372, 0.9778], ["Mg", 0.4307, 0.8002, 0.9615], ["O", 0.622, 0.13, 0.6375], ["O", 0.1474, 0.2533, 0.0616], ["O", 0.8809, 0.5181, 0.1434], ["O", 0.3482, 0.6889, 0.8855], ["O", 0.8738, 0.3851, 0.5292], ["O", 0.5602, 0.5107, 0.6225], ["O", 0.7752, 0.2676, 0.9184], ["O", 0.2165, 0.1966, 0.7106], ["O", 0.6868, 0.669, 0.5338], ["Si", 0.9926, 0.9247, 0.3152], ["Si", 0.2166, 0.5239, 0.6626], ["Si", 0.3254, 0.1508, 0.4636], ["Si", 0.6168, 0.9406, 0.871], ["O", 0.0209, 0.0818, 0.0303], ["O", 0.3889, 0.556, 0.0822], ["Si", 0.1463, 0.3347, 0.1647], ["Si", 0.8955, 0.2815, 0.6056], ["O", 0.0325, 0.6736, 0.1311], ["Si", 0.5044, 0.6218, 0.1108], ["O", 0.5135, 0.5237, 0.8259], ["Si", 0.8673, 0.5675, 0.8564], ["O", 0.2002, 0.3966, 0.6449], ["O", 0.997, 0.2488, 0.8945], ["O", 0.8061, 0.718, 0.1282], ["Si", 0.4568, 0.2546, 0.0709], ["Si", 0.2315, 0.0921, 0.7838], ["O", 0.7981, 0.8309, 0.7328], ["Si", 0.4479, 0.5622, 0.3154], ["O", 0.3619, 0.9385, 0.9686], ["O", 0.8273, 0.1755, 0.564], ["O", 0.3882, 0.3556, 0.0147], ["O", 0.0591, 0.8728, 0.0598], ["O", 0.9375, 0.6109, 0.7534], ["O", 0.5926, 0.2539, 0.0471], ["O", 0.7384, 0.7275, 0.3379], ["Si", 0.234, 0.6259, 0.8957], ["O", 0.9883, 0.9438, 0.614], ["O", 0.3997, 0.2431, 0.4009], ["O", 0.7946, 0.3268, 0.1216], ["Si", 0.7468, 0.0879, 0.6245], ["Si", 0.084, 0.1784, 0.9698], ["Mg", 0.7239, 0.8521, 0.0425], ["O", 0.3436, 0.8804, 0.2733], ["O", 0.2787, 0.0673, 0.3668], ["O", 0.8684, 0.5816, 0.4439], ["Si", 0.6054, 0.5573, 0.5131], ["O", 0.1099, 0.5915, 0.6005], ["O", 0.2084, 0.4446, 0.1256], ["O", 0.8718, 0.7892, 0.5084], ["O", 0.5193, 0.7037, 0.7037], ["Si", 0.0657, 0.9941, 0.1161]]}, "run_times": ["r²SCAN and HSE06 on the channel's crystal in our DFT code (8 atoms): 64 s on 16 vCPUs (AMD EPYC).", "melt, quench and vibrations of the glass with PET-MAD, 6 runs (116 atoms): 1,085 to 1,237 s each on 4 vCPUs (Intel Xeon).", "r²SCAN relaxation of the glass in our DFT code, 6 runs (116 atoms): 180 to 485 s each on 16 vCPUs (AMD EPYC, Intel Xeon).", "levels of the glass in our DFT code, once with HSE06 and twice with dielectric-dependent PBE0, 6 runs (116 atoms): 208 to 313 s each on 16 vCPUs (AMD EPYC).", "melt and quench of the insulator on the channel with PET-MAD, 10 runs (274 atoms): 1,250 to 1,542 s each on 16 vCPUs (AMD EPYC).", "r²SCAN relaxation of the stack in our DFT code, 10 runs (274 atoms): 437 to 1,394 s each on 16 vCPUs (Intel Xeon)."]}